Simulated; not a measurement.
{"formula": "Ba4Bi2O", "space_group": "I4mm", "property": "point defect", "of": {"defect": "Te on Bi's site", "site": ["Bi", "2a", 0, 0, 0.5276]}, "method": {"name": "r²SCAN+rVV10 supercell at one k-point, searched from several starting structures in PBEsol, relaxed in VASP, given its energies by single points in our DFT code, corrected for its size, and set against HSE06's band edges", "program": "VASP 6.6.1 for the supercells' structures, with our DFT code for their energies, our DFT code for the band edges and the permittivity, and pydefect 0.10.1 for the correction", "known_error": "Twenty donors' levels were 0.15 eV from measured ones on average, but the seven deeper than 0.1 eV were 0.4 off and the worst 1.4; formation energies were 0.5 eV off for Schottky and Frenkel pairs, nearly all in halides, and a like calculation of neutral oxygen vacancies was 0.8 eV off. All those tests but the oxygen vacancies' had VASP's energies for the supercells, and not our DFT code's. The cells weren't relaxed again in our DFT code, which would usually change the energies only slightly."}, "notes": ["Charges from +1 to −1 were calculated, in a supercell of 56 atoms whose images lie 10.5 Å apart. There, at one mean-value k-point, away from Γ, VASP relaxed eleven defect structures with PBEsol, and then, with r²SCAN+rVV10, the best at each charge that the defect held. A relaxation stops, often at its first step in the second functional, once it is predicted to gain under 4 meV more in the first or 8 meV in the second, and that gain is counted. One that runs out of steps may have up to 50 meV left. The size correction (after Kumagai and Oba) uses a static permittivity of 19 to 24 by axis. Of two sites it is on the one that is lowest at a charge of +1, by 0.13 eV in PBEsol. Its other charges were started only there, and on another site its levels may differ.", "Only the nearest neighbours are listed, so longer bonds may be left out.", "The remaining notes are on the crystal's structure and ground state.", "The ground state's two gaps alone don't show whether spin–orbit coupling has inverted the bands.", "Without spin–orbit coupling, the gap in r²SCAN+rVV10 of a compound of Pb, Bi or Po can be far wider than the real one, as it is in PbTe and Bi₂Te₃.", "With spin–orbit coupling a gap in r²SCAN+rVV10 is usually too narrow, unless the bands are inverted, so it needn't be nearer the real one than the gap without."], "caution": "Some of these results are doubtful; see the notes after them.", "structure": {"cell": {"a": 5.26, "c": 18.766}, "sites": [["Ba", "2a", 0, 0, 0], ["Ba", "2a", 0, 0, 0.3436], ["Ba", "4b", 0, 0.5, 0.1632], ["Bi", "2a", 0, 0, 0.5276], ["Bi", "2a", 0, 0, 0.8023], ["O", "2a", 0, 0, 0.144]], "relaxed_in": "r²SCAN+rVV10", "starting_structure": "a calculated one from the Materials Project"}, "values": {"host_band_gap_eV": 1.07, "stable_charges": [1, 0], "further_charges_may_be_stable": true, "transition_levels": [{"charges": "+1/0", "above_valence_band_eV": 1.06, "below_conduction_band_eV": 0.01, "kind": "shallow donor"}], "formation_energy_with_fermi_level_at_valence_band_top_eV": {"+1": -0.93, "0": 0.13}, "formation_energy_with_fermi_level_in_mid_gap_eV": -0.4, "growth_for_these_energies": {"favours_the_defect": "most", "chemical_potentials_from_elements_at_0_K_eV": {"Te": -4.23, "Bi": -3.13}, "in_equilibrium_with": ["elemental Ba", "solid BaTe from the Materials Project", "solid Ba₂OTe from the Materials Project"]}}, "ground_state": {"method": "r²SCAN+rVV10", "program": "our DFT code", "energy_above_hull_meV_per_atom": 0, "magnetic_order": "none"}, "notes_on_the_results": {"notes": ["Aligned by the mean electrostatic potential, HSE06's valence-band top lies 0.18 eV below r²SCAN+rVV10's, and its conduction-band bottom 0.12 eV above r²SCAN+rVV10's, whose gap is 0.78 eV with the supercell's settings. These values leave out spin–orbit coupling, which narrows the ground state's gap by 0.52 eV. Unless it is said below, a deep level stays put while those edges move, so its depth changes by that edge's shift.", "The formation energies and levels are from single points in our DFT code with r²SCAN+rVV10, at the same k-point, on the structures that VASP relaxed: the perfect cell's and the defect's at charges of +1, 0 and −1. The elements' energies are our DFT code's too, as the chemical potentials are. The structures, the spins, the orbitals that decide which states count and the band masses are VASP's. So are r²SCAN's own gap and band edges above.", "The level (+1/0) is shallow: no deeper state of its electron was found by a search that began in PBEsol, and a hydrogen-like model with a calculated band mass of 0.22 free-electron masses binds it by under 0.01 eV.", "At a charge of +1, it has 9 Ba at 3.50 to 3.82 Å and 2 O at 4.26 Å, where Bi had 9 Ba at 3.45 to 3.76 Å and 2 O at 4.31 Å.", "At a charge of −1 the extra electrons spread widely from each of the search's usual starting structures that settled in PBEsol, whose conduction band lies too low. So four distorted starting structures were relaxed again at a k-point where that band lies 0.24 eV higher. None gave a settled structure with those electrons localised in the gap. A DX centre isn't ruled out.", "With the Fermi level at the valence-band top, the formation energy is 2.13 eV at a charge of −1. By these runs that charge is never stable, and in a larger cell the defect may not keep it.", "O₂ is taken as no richer than at 1000 K and 1 bar, and all else is at 0 K. With the Fermi level less than 0.93 eV above the valence-band top its energy is below zero, so it would form until it had pushed the Fermi level back."]}, "run_times": {"this_property": ["Our DFT code, r²SCAN single point, 2 runs (7 atoms): 6 s (36 k-points) and 18 s (147 k-points) on 4 vCPUs (Intel Xeon).", "Our DFT code, r²SCAN single point with band energies, 2 runs (7 atoms, 100 k-points): 8 s (bands at 3 k-points) and 15 s (bands at 59 k-points) on 4 vCPUs.", "Our DFT code, HSE06 single point with band energies (7 atoms, 75 k-points, bands at 1 k-point): 65 s on 16 vCPUs (AMD EPYC).", "Our DFT code, r²SCAN single point with band energies (7 atoms, 64 k-points, bands at 4 k-points): 9 s on 4 vCPUs (AMD EPYC).", "Our DFT code, r²SCAN DFPT Γ-point phonons, permittivity and Born charges with their ground state (7 atoms, 100 k-points, 600-point k-mesh for the density and further k-points of its own for the field's response): 52 s on 16 vCPUs (AMD EPYC).", "pydefect, finite-size charge corrections, 12 runs: 2 to 3 s each on 4 vCPUs, summing to 28 s.", "Our DFT code, r²SCAN+rVV10 single point, 4 runs (56 atoms, 1 k-point): from 46 s (charged cell) to 2.4 min (spin-polarised) on 4 vCPUs (Intel Xeon), summing to 4.8 min.", "Our DFT code, r²SCAN+rVV10 single point with band energies (7 atoms, 64 k-points, bands at 4 k-points): 18 s on 4 vCPUs (Intel Xeon).", "Its runs, timed or not, include those on the perfect crystal, and any on an element, but not those behind its hull of competing phases."]}}